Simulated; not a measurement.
{"formula": "Ti4RhCu", "space_group": "Cmmm", "property": "electric field gradients and quadrupole couplings", "method": {"name": "r²SCAN", "program": "dft", "known_error": "In our tests on 74 crystals, 83 quadrupole couplings of various elements lay typically 10% from the measured ones, and within 25% four times in five, though small ones can be far off."}, "notes": ["The gradients are for atoms at rest. Vzz is the tensor's principal value of largest size. A coupling is the size of eQVzz/h, for the isotope's tabulated quadrupole moment Q (Stone, IAEA, INDC(NDS)-0833, 2021). A site's number counts its element's sites in the structure's order."], "caution": "Some of these results are doubtful; see the notes after them.", "values": {"sites": {"Ti1": {"Vzz_1e21_V_per_m2": 1.48, "asymmetry": 0.36, "isotope": "49Ti", "quadrupole_coupling_size_MHz": 8.86, "highest_NQR_line_MHz": 1.87}, "Ti2": {"Vzz_1e21_V_per_m2": 1.05, "asymmetry": 0.57, "isotope": "49Ti", "quadrupole_coupling_size_MHz": 6.25, "highest_NQR_line_MHz": 1.29}, "Rh": {"Vzz_1e21_V_per_m2": -3.31, "asymmetry": 0.16}, "Cu": {"Vzz_1e21_V_per_m2": -4.42, "asymmetry": 0.01, "Vzz_axis": "along b", "isotope": "63Cu", "quadrupole_coupling_size_MHz": 23.5, "highest_NQR_line_MHz": 11.7}}}, "structure": {"cell": {"a": 4.285, "b": 9.948, "c": 4.283}, "sites": [["Ti", "4i", 0, 0.3394, 0], ["Ti", "4j", 0, 0.1605, 0.5], ["Rh", "2a", 0, 0, 0], ["Cu", "2c", 0.5, 0, 0.5]], "relaxed_in": "r²SCAN", "starting_structure": "a calculated one from the Open Quantum Materials Database"}, "ground_state": {"method": "r²SCAN", "program": "dft", "energy_above_hull_meV_per_atom": 16, "magnetic_order": "none"}, "notes_on_the_results": {"notes": ["By Löwdin's projections, Cu's d orbitals hold 9.66 electrons, and dxy + dx²−y² − (dxz + dyz)/2 − dz² is −0.02, with z along the axis of Vzz. These counts move charge from anions to cations, so they compare only between sites with like neighbours, and to about 0.03 electron. A positive imbalance makes Vzz more positive, but uneven p orbitals, which aren't counted, often outweigh it.", "At Ti1, Ti2 and Rh, a coarser mesh of k-points may change the gradient by up to a quarter, or by 0.04 × 10²¹ V/m² where it is small."]}, "run_times": {"this_property": ["r²SCAN single point with electric field gradients (6 atoms, 4,500 k-points): 18 s on 16 vCPUs (AMD EPYC).", "r²SCAN single point with electric field gradients (6 atoms, 2,048 k-points): 32 s on 4 vCPUs (AMD EPYC).", "r²SCAN single point (6 atoms, 900 k-points): 23 s on 4 vCPUs (AMD EPYC).", "Together these used 8.5 vCPU-minutes."]}}